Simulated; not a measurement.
{"formula": "Ba2V2Te2O11", "space_group": "P2_1/m", "property": "relaxed structure and ground state", "method": {"name": "BEEF-vdW", "program": "VASP 6.6.1", "in_general": "The crystal is relaxed with density functional theory in VASP, a plane-wave PAW code, using BEEF-vdW, a nonlocal van der Waals functional that was trained on molecules, solids and surfaces, with spin. DFT starts from a learned potential's guess (PET-MAD or PET-OMat) where that lies near the starting structure, and from the starting structure too where the guess goes far. A few collinear magnetic orders are tried wherever a moment survives, and the relaxation keeps the starting symmetry unless such an order lowers it. All this is at 0 K, for perfectly ordered crystals, without zero-point energy, spin–orbit coupling or a Hubbard U. VASP gives the energies, forces and stresses, and our own optimiser moves the atoms and the cell, with the stress corrected for the finite cutoff."}, "structure": {"cell": {"a": 7.717, "b": 7.819, "c": 9.821, "beta": 94.02}, "sites": [["Ba", "2e", 0.138, 0.25, 0.3551], ["Ba", "2e", 0.8578, 0.25, 0.9229], ["V", "2e", 0.3912, 0.25, 0.0767], ["V", "2e", 0.6882, 0.25, 0.5077], ["Te", "4f", 0.2812, 0.0361, 0.7422], ["O", "2e", 0.1933, 0.25, 0.6486], ["O", "2e", 0.3356, 0.25, 0.8931], ["O", "2e", 0.4881, 0.25, 0.4345], ["O", "2e", 0.615, 0.25, 0.1128], ["O", "2e", 0.6887, 0.25, 0.6762], ["O", "4f", 0.076, 0.5185, 0.8205], ["O", "4f", 0.1943, 0.5685, 0.5554], ["O", "4f", 0.3023, 0.0767, 0.1449]], "relaxed_in": "BEEF-vdW", "starting_structure": "a measured one from the Crystallography Open Database", "before_relaxation": {"space_group": "P2_1/m", "cell": {"a": 7.508, "b": 7.669, "c": 9.571, "beta": 93.57}, "sites": [["Ba", "2e", 0.128, 0.25, 0.3601], ["Ba", "2e", 0.8707, 0.25, 0.9299], ["V", "2e", 0.3898, 0.25, 0.077], ["V", "2e", 0.6846, 0.25, 0.5144], ["Te", "4f", 0.2884, 0.0362, 0.739], ["O", "2e", 0.1929, 0.25, 0.6481], ["O", "2e", 0.3382, 0.25, 0.8904], ["O", "2e", 0.4839, 0.25, 0.437], ["O", "2e", 0.6163, 0.25, 0.1204], ["O", "2e", 0.6766, 0.25, 0.6842], ["O", "4f", 0.0812, 0.5203, 0.8214], ["O", "4f", 0.1947, 0.5665, 0.5503], ["O", "4f", 0.2966, 0.0747, 0.1442]]}}, "values": {"volume_Å3_per_atom": 17.39, "density_g_per_cm3": 4.54, "formation_energy_eV_per_atom": -2.225, "band_gap_eV": 3.25, "least_direct_gap_eV": 3.25, "magnetic_order": "none"}, "measured": ["Measured at an unlisted temperature: a = 7.508 Å, b = 7.669 Å, c = 9.571 Å and β = 93.57° (Zhang et al., Inorganic Chemistry, 2010; COD 4317374). The relaxed volume is 7.5% larger. In the measured cell, the relaxed fractional coordinates put every atom within 0.13 Å of its measured place."], "notes_on_the_results": {"notes": ["Relaxed Ba₂V₂Te₂O₁₁: space group P2_1/m, 34 atoms in the primitive cell, 17.39 Å³ per atom, 4.54 g/cm³", "Neighbours: Ba1 has 10 O at 2.76 to 3.18 Å. Ba2 has 8 O at 2.67 to 3.12 Å [1 more O at 3.72 Å]. V1 and V2 have 4 O at 1.66 to 1.82 Å [VO₄ tetrahedron, angles 103 to 112°]. Te has 4 O at 1.86 to 2.25 Å. O1 has 2 Te at 2.00 Å (113° apart) and 1 Ba at 2.88 Å. O2 has 1 V at 1.82 Å and 2 Te at 2.25 Å. O3, O4 and O5 have 1 V at 1.66 to 1.74 Å and 1 Ba at 2.67 to 2.76 Å. O6 has 1 Te at 1.86 Å and 3 Ba (1 at 2.91, 1 at 2.93 and 1 at 3.12 Å). O7 has 1 V at 1.82 Å, 1 Te at 2.08 Å (V–O–Te 118°) and 2 Ba at 3.11 and 3.18 Å. O8 has 1 V at 1.68 Å and 2 Ba at 2.84 and 2.89 Å. The shortest Ba–V distance is 3.47 Å.", "Formation energy: −2.225 eV per atom, from bcc Ba (space group Im-3m), bcc V (space group Im-3m), trigonal Te (space group P3_121) and O₂ molecules.", "Magnetism: no moments survive from a start with parallel spins.", "Band gap (BEEF-vdW): 3.25 eV, direct, at the zone-boundary point k = (0.5, 0, −0.5). Here k is in the reciprocal axes of the conventional cell."]}, "run_times": {"this_calculation": ["The learned potential PET-OMat, first guess at the structure, which DFT may not use (34 atoms): 14 s on 4 vCPUs (Intel Xeon).", "VASP, BEEF-vdW single point, 2 runs (34 atoms): 3.5 min (8 k-points, spin-polarised, light settings) and 9.5 min (36 k-points) on 32 vCPUs.", "The learned potential PET-OMat, finite-difference Hessian to precondition DFT's relaxation (34 atoms): 16 s on 4 vCPUs (AMD EPYC).", "VASP, BEEF-vdW relaxation (34 atoms, 8 k-points, 4 steps): 6.0 min on 32 vCPUs (Intel Xeon).", "VASP, BEEF-vdW single point with band energies (34 atoms, 3×3×3 k-mesh, bands at 72 k-points): 19 min on 32 vCPUs (Intel Xeon).", "Together these used 20 vCPU-hours."]}}